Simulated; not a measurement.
{"formula": "MoNiPd4", "space_group": "P2/m", "property": "magnetic ground state among collinear orders", "method": {"name": "r²SCAN", "program": "dft", "known_error": "On metals of V to Ni other than oxides and halides in our tests, it told rightly whether a magnet has a net moment or is an antiferromagnet in 82 of 96, made strong magnets' net moments 14% too large on average, and gave moments to 13 of 22 that have no magnetic order. Its competing phases and elements may have used any of our builds. Put on one zero, their energies agreed within 0.13 meV per atom in nine of ten, but about one magnetic run in fifty ended in another state."}, "values": {"magnetic_order": "none", "kind_of_order_is_decided_in_this_method": true, "net_moment_μB_per_formula_unit": 0.0}, "structure": {"cell": {"a": 4.714, "b": 2.73, "c": 6.639, "beta": 90.33}, "sites": [["Mo", "1a", 0, 0, 0], ["Ni", "1e", 0.5, 0.5, 0], ["Pd", "2m", 0.3287, 0, 0.3159], ["Pd", "2n", 0.1723, 0.5, 0.6732]], "relaxed_in": "r²SCAN", "starting_structure": "a calculated one from the Alexandria database"}, "ground_state": {"method": "r²SCAN", "program": "dft", "energy_above_hull_meV_per_atom": 72}, "notes_on_the_results": {"notes": ["No lower state came from starting with parallel or opposed spins."]}}